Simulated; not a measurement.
{"formula": "Sr2IrZn6", "space_group": "P-3m1", "property": "Bader charges", "method": {"name": "r²SCAN, with Bader's analysis of the density", "program": "our DFT code", "known_error": "In our tests on over 100 crystals, our DFT code's and VASP's mean charges of an element differed by 0.01 e in the median, and by about 0.3 e at most, in perchlorates, where our DFT code's match a calculation with all the electrons."}, "notes": ["A Bader charge is not an oxidation state: in a salt it's usually smaller, and in an alloy it also counts how the atoms share the space.", "Our own script averages the atoms' charges, and gives any maximum of the density on a bond between two like atoms of a non-metal or metalloid to those atoms.", "Electrons between the atoms, as in an electride, count as an atom's unless the density has a maximum there.", "The values leave out spin–orbit coupling."], "values": {"mean_charges_e": {"Sr": 1.33, "Ir": -1.43, "Zn": -0.2}, "mean_basin_volumes_Å3": {"Sr": 18.2, "Ir": 27.3, "Zn": 18.6}}, "structure": {"cell": {"a": 5.83, "c": 5.952}, "sites": [["Sr", "2d", "1/3", "2/3", 0.1465], ["Ir", "1a", 0, 0, 0], ["Zn", "6i", 0.1687, 0.8313, 0.6679]], "relaxed_in": "r²SCAN", "starting_structure": "a calculated one from the Alexandria database"}, "ground_state": {"method": "r²SCAN", "program": "our DFT code", "energy_above_hull_meV_per_atom": 71, "magnetic_order": "none"}, "run_times": {"this_property": ["Our DFT code, r²SCAN single point with Bader charges (9 atoms, 675 k-points): 43 s on 4 vCPUs (Intel Xeon)."]}}